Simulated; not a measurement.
{"formula": "Ag3In", "space_group": "I4/mmm", "property": "orbital make-up of the electronic states", "method": {"name": "r²SCAN, with Löwdin's projections of the states", "program": "our DFT code", "known_error": "In our tests on 61 crystals, our DFT code and VASP agreed within 0.05 eV on a centre and 1 point on a share nine times in ten, but another choice of orbitals often changes a share by 10 to 60% of itself, and typically moves a centre by 0.1 eV, or by 0.3 for an early metal's d and 0.7 for a metal's p."}, "notes": ["Our DFT code projects the states on free atoms' orbitals, made orthogonal by Löwdin's method, and our own script averages over energy, so counts and shares are approximate.", "A shell's centre is the mean energy of the middle 80% of its filled states, over all its element's atoms, and its marks are the means around their 10% and 90% points. Its count includes its share of the bonds, so a formally empty shell has one too.", "Energies are from the Fermi level, and states are counted down to −12 eV, or −17 for In 5s and In 5p. A shell may have gaps between its marks, so its centre is a mean and needn't be a level. Weight in a distant band can pull a mark far out, and the centre too.", "Densities of states are of both spins, and are converged to about 5%, except beside narrow peaks and in dips. Those at the Fermi level are averaged over about 0.1 eV, so beside a steep edge they take in its tail.", "The rest of the states lies in shells that aren't named, such as most elements' outer s, or in no orbital, as between the atoms. Most metals' empty p shells aren't projected on, so their neighbours' counts and shares take in part of that weight.", "These states are calculated without spin–orbit coupling, which would split In 5p."], "caution": "The crystal's structure or ground state is in some doubt; see the notes after the results.", "values": {"filled_shells": {"Ag 4d": {"electrons_per_atom": 9.8, "centre_eV": -5.11, "lower_mark_eV": -6.2, "upper_mark_eV": -3.9}, "In 5s": {"electrons_per_atom": 1.4, "centre_eV": -5.99, "lower_mark_eV": -8.3, "upper_mark_eV": -1.2}, "In 5p": {"electrons_per_atom": 2.6, "centre_eV": -3.26, "lower_mark_eV": -6.4, "upper_mark_eV": -0.5}}, "states_at_the_fermi_level_per_eV_per_atom": 0.29, "mean_states_per_eV_per_atom_in_ranges_from_the_fermi_level": {"−1.5 to 0 eV": 0.29, "−0.3 to 0 eV": 0.29, "0 to 0.3 eV": 0.29, "0 to 1.5 eV": 0.26}, "shares_at_the_fermi_level_percent": {"In 5p": 48, "Ag 4d": 12, "In 5s": 10, "the rest": 30}, "states_at_the_fermi_level_per_eV_per_atom_of_its_element": {"Ag 4d": 0.046, "In 5s": 0.11, "In 5p": 0.55}}, "structure": {"cell": {"a": 4.201, "c": 8.317}, "sites": [["Ag", "2a", 0, 0, 0], ["Ag", "4d", 0, 0.5, 0.25], ["In", "2b", 0, 0, 0.5]], "relaxed_in": "r²SCAN", "starting_structure": "a calculated one from the Alexandria database"}, "ground_state": {"method": "r²SCAN", "program": "our DFT code", "energy_above_hull_meV_per_atom": 6, "magnetic_order": "none"}, "notes_on_the_results": {"notes": ["Within 1.5 eV of the Fermi level the density of states, per eV and atom and averaged over about 0.1 eV, is highest (0.34) at the upper end of that range. Within 1.5 eV of the Fermi level it is lowest (0.21) at +0.70 eV.", "The remaining notes are on the crystal's structure and ground state.", "The crystal lies 6 meV per atom above another structure of this formula, one built by analogy with a form of Au₃In, in space group Pmmn."]}, "run_times": {"this_property": ["Our DFT code, r²SCAN single point with density of states (4 atoms, 10×10×10 k-mesh, 18×18×18 k-mesh for the density of states): 28 s on 4 vCPUs (AMD EPYC)."]}}